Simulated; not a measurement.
{"formula": "CoMn2O6", "space_group": "P-31m", "property": "refractive index and optical absorption", "method": {"name": "r²SCAN+U+rVV10 by independent particles, moved to HSE06's gap, without excitons, local fields, phonons or spin–orbit coupling", "program": "dft", "known_error": "We have no test on magnets, and in our tests on 54 other crystals with direct gaps over 1.2 eV, it missed the refractive index measured below the gap by 3% on average."}, "notes": ["In a magnet one shift for all transitions is crude, and those within an ion's own shell, which colour many such crystals, are missing. Local fields would lower the index and the absorption most for light polarised perpendicular to its layers. In our tests on four layered semiconductors, that index less the one within the layers was 0.2 to 0.6 too high, so a large birefringence may be half the real one, and a small one many times too small or of the wrong sign.", "The onsets share the error of HSE06's gap. In our tests on 44 magnetic insulators of 3d metals, HSE06 missed the measured gap, mostly an edge of absorption, by 0.7 eV on average, and was usually too wide.", "Coordinates of k are in the reciprocal axes of the conventional cell.", "The remaining notes are on the crystal's structure and ground state.", "In our tests on oxides, the gap in r²SCAN with a U missed measured ones by 0.5 eV on average, and was about as often too wide as too narrow.", "r²SCAN+U+rVV10 can choose the wrong magnetic order, or give one to a crystal that really has none."], "caution": "Some of these results are doubtful; see the notes after them.", "structure": {"cell": {"a": 4.924, "c": 4.412}, "sites": [["Co", "1a", 0, 0, 0], ["Mn", "2c", "1/3", "2/3", 0], ["O", "6k", 0.3308, 0, 0.2141]], "relaxed_in": "r²SCAN+U+rVV10 (U = 2.3 eV on Co and 1.7 eV on Mn)", "starting_structure": "a calculated one from the Alexandria database"}, "values": {"refractive_index_at_long_wavelengths": 2.61, "electronic_permittivity": 6.82, "refractive_index_at_589_nm": 2.84, "refractive_index_at_589_nm_by_polarisation": {"across c": 3.05, "along c": 2.38}, "birefringence_at_long_wavelengths": 0.565, "birefringence_at_589_nm": 0.671, "abbe_number": 7.8, "onset_of_direct_absorption_at_1_per_μm_eV": 2.85, "onset_above_band_gap_eV": 0.25, "onset_of_direct_absorption_at_10_per_μm_eV": 3.07, "direct_absorption_at_589_nm_per_μm": 0, "efficiency_of_an_ideal_solar_cell_0.5_μm_thick_by_direct_absorption_percent": 5.6}, "ground_state": {"method": "r²SCAN+U+rVV10", "program": "dft", "energy_above_hull_meV_per_atom": 124, "magnetic_order": "ferromagnetic"}, "notes_on_the_results": {"notes": ["Those differ slightly, which adds to the error of any difference between the runs, and can by itself fail a check.", "Every transition is moved up by 1.08 eV, which makes the least direct gap 2.85 eV, as in HSE06. The band gap in HSE06 is 2.61 eV, and without a phonon or the flip of a spin nothing is absorbed between the two.", "The transition across r²SCAN+U+rVV10's least direct gap, at a point near k = (0.56, −0.28, 0.26), is weak: its Kane energy 2|p|²/m is 0.45 eV, as a mean over polarisations (0.37 across c and 0.63 along c). The first transition at that point whose mean Kane energy is 1 eV or more lies 0.81 eV higher.", "Up to 10 eV, the mean ε₂, smoothed by 0.1 eV, has peaks of 12 at 4.6 eV, 11 at 5.2 eV and 7.9 at 6.4 eV.", "Sunlight (AM1.5G) offers 5.0 mA/cm² above the band gap of 2.61 eV, of which a film 500 nm thick on a mirror, with no reflection at its front, absorbs 2.7 by direct transitions. With only the radiative loss of a perfect absorber with that gap, a film's efficiency would be 5.6%."]}, "run_times": {"this_property": ["HSE06 single point with band energies (9 atoms, 96 k-points, bands at 4 k-points, spin-polarised): 59 s on 16 vCPUs (AMD EPYC).", "PBEsol+U single point, 2 runs (9 atoms, 36 k-points, spin-polarised): 4 to 5 s each on 4 vCPUs (Intel Xeon).", "PBEsol+U search for the lowest filling of the orbitals (9 atoms, 36 k-points, spin-polarised, light settings): 24 s on 4 vCPUs (AMD EPYC).", "HSE06 single point with band energies (9 atoms, 96 k-points, bands at 4 k-points, spin-polarised): 45 s on 16 vCPUs (Intel Xeon).", "r²SCAN+U+rVV10 single point with independent-particle optics (9 atoms, 640 k-points, 83 bands, k·p interpolation between the k-points, spin-polarised): 34 s on 16 vCPUs (Intel Xeon).", "r²SCAN+U+rVV10 single point with independent-particle optics (9 atoms, 640 k-points, 1 k-point for the optics, 28 empty bands, spin-polarised): 33 s on 16 vCPUs (Intel Xeon).", "Together these used 48 vCPU-minutes."]}}